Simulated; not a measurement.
{"formula": "Mg5TiZn6", "space_group": "Cmmm", "property": "Bader charges", "method": {"name": "r²SCAN, with Bader's analysis of the density", "program": "our DFT code", "known_error": "In our tests on over 100 crystals, our DFT code's and VASP's mean charges of an element differed by 0.01 e in the median, and by about 0.3 e at most, in perchlorates, where our DFT code's match a calculation with all the electrons."}, "notes": ["Sites are numbered by element in the order of the structure's list, and are given only where an element's atoms differ by 0.05 e or more.", "A Bader charge is not an oxidation state: in a salt it's usually smaller, and in an alloy it also counts how the atoms share the space.", "Our own script averages the atoms' charges, and gives any maximum of the density on a bond between two like atoms of a non-metal or metalloid to those atoms.", "Electrons between the atoms, as in an electride, count as an atom's unless the density has a maximum there."], "values": {"mean_charges_e": {"Mg": 1.55, "Ti": 1.1, "Zn": -1.47}, "charges_of_unlike_sites_e": {"Zn1": -1.32, "Zn2": -1.55}, "mean_basin_volumes_Å3": {"Mg": 6.3, "Ti": 12.7, "Zn": 26.3}}, "structure": {"cell": {"a": 4.485, "b": 13.635, "c": 6.608}, "sites": [["Mg", "2a", 0, 0, 0], ["Mg", "4i", 0, 0.3285, 0], ["Mg", "4j", 0, 0.336, 0.5], ["Ti", "2d", 0, 0, 0.5], ["Zn", "4l", 0, 0.5, 0.2515], ["Zn", "8n", 0, 0.1621, 0.2603]], "relaxed_in": "r²SCAN", "starting_structure": "a calculated one from the Alexandria database"}, "ground_state": {"method": "r²SCAN", "program": "our DFT code", "energy_above_hull_meV_per_atom": 64, "magnetic_order": "none"}, "run_times": {"this_property": ["Our DFT code, r²SCAN single point with Bader charges (12 atoms, 480 k-points): 13 s on 16 vCPUs (AMD EPYC)."]}}